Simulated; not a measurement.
{"formula": "RaFe2S3", "space_group": "Amm2", "property": "electric field gradients and quadrupole couplings", "method": {"name": "r²SCAN", "program": "dft", "known_error": "In our tests on 74 crystals, none a known magnet or with a U, 83 quadrupole couplings lay typically 10% from the measured ones, but small ones can be far off, and in four salts with nearly degenerate d orbitals Fe's Mössbauer splittings were mostly 1.6 to 3 times too large."}, "notes": ["The gradients are for atoms at rest. Vzz is the tensor's principal value of largest size. A coupling is the size of eQVzz/h, for the isotope's tabulated quadrupole moment Q (Stone, IAEA, INDC(NDS)-0833, 2021). A site's number counts its element's sites in the structure's order.", "We haven't compared a gradient at Ra1 and Ra2 with measurement, so the known error doesn't cover it.", "The values leave out spin–orbit coupling.", "The remaining notes are on the crystal's structure and ground state.", "Nearly all the compounds of Ra from which the hull is built are copies of like elements' compounds, so a missing competing phase is likelier than usual.", "r²SCAN can choose the wrong magnetic order, or give one to a crystal that really has none."], "caution": "The crystal's structure or ground state is in some doubt; see the notes after the results.", "values": {"sites": {"Ra1": {"Vzz_1e21_V_per_m2": 10.6, "asymmetry": 0.37}, "Ra2": {"Vzz_1e21_V_per_m2": -14.1, "asymmetry": 0.59}, "Fe": {"Vzz_1e21_V_per_m2": 5.33, "asymmetry": 0.69}, "S1": {"Vzz_1e21_V_per_m2": -0.48, "asymmetry": 0.7, "Vzz_axis": "along a", "isotope": "33S", "quadrupole_coupling_size_MHz": 0.797, "highest_NQR_line_MHz": 0.43}, "S2": {"Vzz_1e21_V_per_m2": 1.87, "asymmetry": 0.79, "Vzz_axis": "along a", "isotope": "33S", "quadrupole_coupling_size_MHz": 3.15, "highest_NQR_line_MHz": 1.73}, "S3": {"Vzz_1e21_V_per_m2": 1.43, "asymmetry": 0.09, "Vzz_axis": "at 34° to its shortest bond (to Fe)", "isotope": "33S", "quadrupole_coupling_size_MHz": 2.41, "highest_NQR_line_MHz": 1.21}, "S4": {"Vzz_1e21_V_per_m2": -3.27, "asymmetry": 0.1, "Vzz_axis": "at 88° to its shortest bond (to Fe)", "isotope": "33S", "quadrupole_coupling_size_MHz": 5.49, "highest_NQR_line_MHz": 2.75}}}, "structure": {"cell": {"a": 5.309, "b": 8.936, "c": 11.779}, "sites": [["Ra", "2a", 0, 0, 0], ["Ra", "2b", 0.5, 0, 0.3772], ["Fe", "8f", 0.2393, 0.1449, 0.6871], ["S", "2a", 0, 0, 0.5567], ["S", "2b", 0.5, 0, 0.7998], ["S", "4d", 0, 0.2142, 0.3058], ["S", "4e", 0.5, 0.2145, 0.0758]], "relaxed_in": "r²SCAN", "starting_structure": "a guess, made by putting other elements into another crystal's structure, with its cell estimated from like compounds, by learned potentials and a fit to DFT's volumes"}, "ground_state": {"method": "r²SCAN", "program": "dft", "energy_above_hull_meV_per_atom": 0, "magnetic_order": "antiferromagnetic"}, "notes_on_the_results": {"notes": ["By Löwdin's projections, S2's p orbital along the axis of Vzz holds 1.57 electrons, and the two across it 1.60 each on average; S3's p orbital along the axis of Vzz holds 1.58 electrons, and the two across it 1.63 each on average; S4's p orbital along the axis of Vzz holds 1.68 electrons, and the two across it 1.60 each on average. These counts move charge from anions to cations, so they compare only between sites with like neighbours, and to about 0.03 electron. In our tests an imbalance of under 0.2 electron followed the gradient poorly.", "The gradients are those of the magnetic state, whose order, uneven filling of the orbitals or slight distortion can give a site a gradient or an asymmetry that the structure's symmetry forbids. Where it makes a site's atoms differ, the largest is given. Vzz runs from +1.31 to +1.43 at S3. An NQR line leaves out the hyperfine field of that order, which would split it.", "The remaining notes are on the crystal's structure and ground state.", "The crystal's relaxation began in space group Cmcm with 12 atoms in the primitive cell, and didn't keep that symmetry.", "Without a U, the gap in r²SCAN of a compound with moments on an open d shell can be several times too narrow."]}, "run_times": {"this_property": ["r²SCAN single point with electric field gradients (24 atoms, 75 k-points, spin-polarised): 2.3 min on 16 vCPUs (Intel Xeon).", "r²SCAN single point (24 atoms, 75 k-points, spin-polarised): 1.9 min on 16 vCPUs (Intel Xeon).", "Together these used 67 vCPU-minutes."]}}